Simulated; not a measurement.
{"formula": "IrSbTe", "space_group": "P2_13", "property": "Seebeck coefficient against doping and temperature", "of": {"carriers": "electrons"}, "method": {"name": "Boltzmann equation at a constant relaxation time, on HSE06's bands with spin–orbit coupling, as our own script fitted them to its levels and r²SCAN's", "program": "The DFT code and BoltzTraP2 26.3.1", "known_error": "In our tests on 16 doped crystals with gaps under 1 eV in r²SCAN, it missed 66 measured coefficients by 20 μV/K in the median, and nine in ten by under 70."}, "notes": ["BoltzTraP2 interpolated the bands from 227 k-points that symmetry leaves distinct, and misses further points near the edges by about 2 meV.", "Each mass is that of one parabolic band with as many electrons and the same conductivity or Seebeck coefficient.", "While one sign of carrier conducts, the coefficient depends on how the relaxation time changes with energy, and not on its length. The second set of values has scattering in proportion to the density of states, which in doped crystals missed measurements by more, nearly always falling short, and sometimes had the wrong sign.", "Doping only moves the Fermi level in the static crystal's bands, which is crude at 10²¹ per cm³. Phonon drag and polarons are left out, and whether the crystal can be so doped or so heated isn't calculated."], "caution": "Some of these results are doubtful; see the notes after them.", "structure": {"cell": {"a": 6.448}, "sites": [["Ir", "4a", 0.0021, 0.0021, 0.0021], ["Sb", "4a", 0.6268, 0.6268, 0.6268], ["Te", "4a", 0.3749, 0.3749, 0.3749]], "relaxed_in": "r²SCAN", "starting_structure": "a calculated one from the Materials Project"}, "values": {"net_doping_per_cm3": [1e+18, 1e+19, 1e+20, 1e+21], "seebeck_coefficient_microvolt_per_K": {"300 K": [-468, -274, -111, -45], "600 K": [-572, -376, -194, -96], "900 K": [-628, -453, -266, -141]}, "seebeck_coefficient_with_scattering_by_density_of_states_microvolt_per_K": {"300 K": [-409, -218, -68, -1], "600 K": [-503, -307, -128, -18], "900 K": [-554, -364, -177, -42]}, "conductivity_over_relaxation_time_1e18_per_ohm_m_s": {"300 K": [0.033, 0.32, 3.0, 24], "600 K": [0.03, 0.29, 2.8, 24], "900 K": [0.028, 0.27, 2.7, 24]}, "undoped_seebeck_coefficient_microvolt_per_K": {"600 K": 534, "900 K": 330}, "undoped_seebeck_coefficient_with_scattering_by_density_of_states_microvolt_per_K": {"600 K": -47, "900 K": -108}, "undoped_conductivity_over_relaxation_time_1e18_per_ohm_m_s": {"600 K": 6.6e-05, "900 K": 0.0065}, "undoped_carriers_of_each_sign_per_cm3": {"600 K": 680000000000000.0, "900 K": 7.9e+16}, "fermi_level_above_the_conduction_band_bottom_eV": {"300 K": [-0.08, -0.01, 0.08, 0.33], "600 K": [-0.21, -0.09, 0.05, 0.31], "900 K": [-0.37, -0.19, 0.0, 0.28]}, "conductivity_mass_in_electron_masses": {"300 K": [0.87, 0.87, 0.94, 1.2], "600 K": [0.95, 0.96, 1.0, 1.2], "900 K": [1.0, 1.0, 1.1, 1.2]}, "seebeck_mass_in_electron_masses": {"300 K": [0.82, 0.82, 0.88, 1.5], "600 K": [0.92, 0.93, 0.98, 1.7], "900 K": [1.1, 1.1, 1.2, 1.9]}, "highest_power_factor_over_relaxation_time_1e10_W_per_m_K2_s": {"300 K": 4.9, "600 K": 22, "900 K": 48}, "doping_at_that_power_factor_per_cm3": {"300 K": 1e+21, "600 K": 1e+21, "900 K": 1e+21}, "seebeck_coefficient_at_that_power_factor_microvolt_per_K": {"300 K": -45, "600 K": -96, "900 K": -141}, "with_a_coefficient_of_at_least_100_microvolt_per_K": {"highest_power_factor_over_relaxation_time_1e10_W_per_m_K2_s": {"300 K": 3.7, "600 K": 18}, "doping_at_that_power_factor_per_cm3": {"300 K": 8e+19, "600 K": 7e+20}, "seebeck_coefficient_at_that_power_factor_microvolt_per_K": {"300 K": -122, "600 K": -100}}, "gap_of_these_bands_eV": 1.22}, "ground_state": {"method": "r²SCAN", "program": "dft", "energy_above_hull_meV_per_atom": 0, "magnetic_order": "none"}, "notes_on_the_results": {"notes": ["The bands are r²SCAN's, corrected by a fit to HSE06's own levels at 34 k-points. Near the edges the fit misses a point that is left out of it by about 5 meV, on average.", "The bands have a gap of 1.22 eV, against a gap of 0.90 eV in r²SCAN with spin–orbit coupling.", "Within 0.3 eV of their bottom, the conduction bands have minima at Γ (one valley).", "The undoped crystal's own electrons and holes change the coefficient by 10 μV/K or more up to 10¹⁸ per cm³ at 900 K, and the second set's often at heavier doping and lower temperature too. Those values hang on the gap, and on giving electrons and holes the same relaxation time.", "The undoped values hang on the gap, and the coefficient above all on the assumption that electrons and holes have the same relaxation time. At 600 and 900 K the two sets disagree even in its sign, so the bands alone don't settle it. At 600 and 900 K they hold only for a perfect crystal, since a real one's defects can outnumber so few carriers. At 600 K the coefficient can be tens of μV/K off, since the sums count no state over 18 kT from the Fermi level. At 300 K the gap is too wide for the sums to give them.", "The highest power factor is sought among the dopings of 10¹⁷ to 10²¹ per cm³ that give the coefficient the carriers' own sign, and leave the Fermi level within 0.5 eV of the gap. At 300, 600 and 900 K it is still rising at one of those limits. At 300 and 600 K its coefficient is under 100 μV/K in size, so the carriers' own conduction of heat would leave a poor thermoelectric.", "The remaining notes are on the crystal's structure and ground state.", "Without spin–orbit coupling, a narrow gap in r²SCAN of a compound of Sb, Te, Hg or Tl can be too wide as well as too narrow."]}, "run_times": {"this_property": ["r²SCAN+SOC single point with band energies, 5 runs (12 atoms, 32 k-points): from 24 s (bands at 15 k-points) to 79 s (bands at 79 k-points) on 16 vCPUs (AMD EPYC), summing to 4.2 min.", "r²SCAN+SOC single point with band energies (12 atoms, 32 k-points, bands at 4 k-points): 37 s on 4 vCPUs (AMD EPYC).", "Gaussian-process model of a hybrid's correction to the bands, 3 runs: 2 to 3 s each on 4 vCPUs (Intel Xeon), summing to 8 s.", "HSE06+SOC single point with band energies, 5 runs (12 atoms, 3×3×3 k-mesh, bands at 6 k-points, light settings): 2.4 to 3.6 min each on 32 vCPUs, summing to 14 min.", "BoltzTraP2, band interpolation and Boltzmann transport (12 atoms, 20 bands, 227 irreducible k-points): 5 s on 4 vCPUs (Intel Xeon).", "BoltzTraP2, band interpolation and search for valleys (12 atoms, 20 bands, 227 irreducible k-points): 3 s on 4 vCPUs (Intel Xeon).", "Together these used 8.7 vCPU-hours."]}}